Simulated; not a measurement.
{"formula": "LiCdBO3", "space_group": "P-1", "property": "orbital make-up of the electronic states", "method": {"name": "r²SCAN, with Löwdin's projections of the states", "program": "our DFT code", "known_error": "In our tests on 61 crystals, our DFT code and VASP agreed within 0.05 eV on a centre and 1 point on a share nine times in ten, but another choice of orbitals often changes a share by 10 to 60% of itself, and typically moves a centre by 0.1 eV, or by 0.3 for an early metal's d and 0.7 for a metal's p."}, "notes": ["Our DFT code projects the states on free atoms' orbitals, made orthogonal by Löwdin's method, and our own script averages over energy, so counts and shares are approximate.", "A shell's centre is the mean energy of the middle 80% of its filled states, over all its element's atoms, and its marks are the means around their 10% and 90% points. Its count includes its share of the bonds, so a formally empty shell has one too.", "What a shell has below the lowest energy that is counted, as in the 2s bands of N, O and F, is left out, so its count can be short.", "In our tests against measurement (in arXiv:1505.05245 and arXiv:2007.11150), r²SCAN put the d states of Zn and Cd 1.6 to 3.2 eV too high.", "Energies are from the valence-band top, and states are counted down to −12 eV, or −17 for Cd 4d. A shell may have gaps between its marks, so its centre is a mean and needn't be a level. Weight in a distant band can pull a mark far out, and the centre too.", "The shares of the highest filled and the lowest empty state are means over any states that are degenerate with them. Those within 0.3 eV can differ, since a flatter band nearby can outweigh that state.", "The remaining notes are on the crystal's structure and ground state.", "The gap in r²SCAN is typically 20 to 30% too narrow, by our tests."], "caution": "Some of these results are doubtful; see the notes after them.", "values": {"filled_shells": {"Cd 4d": {"electrons_per_atom": 9.9, "centre_eV": -6.37, "lower_mark_eV": -7.0, "upper_mark_eV": -4.3}, "B 2p": {"electrons_per_atom": 1.1, "centre_eV": -4.19, "lower_mark_eV": -6.4, "upper_mark_eV": -2.6}, "O 2p": {"electrons_per_atom": 5.1, "centre_eV": -2.62, "lower_mark_eV": -6.0, "upper_mark_eV": -0.5}}, "shares_within_0.3_eV_of_the_valence_band_top_percent": {"O 2p": 93, "Cd 4d": 4, "the rest": 2}, "shares_within_0.3_eV_of_the_conduction_band_bottom_percent": {"O 2p": 11, "the rest": 89}, "shares_of_the_highest_filled_state_percent": {"O 2p": 95, "Cd 4d": 4, "the rest": 1}, "shares_of_the_lowest_empty_state_percent": {"O 2p": 9, "the rest": 91}}, "structure": {"cell": {"a": 5.2, "b": 5.248, "c": 6.106, "alpha": 89.5, "beta": 67.56, "gamma": 60.96}, "sites": [["Li", "2i", 0.0657, 0.3651, 0.1654], ["Cd", "2i", 0.3437, 0.7411, 0.2656], ["B", "2i", 0.3016, 0.933, 0.7675], ["O", "2i", 0.1303, 0.8558, 0.6821], ["O", "2i", 0.2234, 0.224, 0.8038], ["O", "2i", 0.4589, 0.2839, 0.1762]], "relaxed_in": "r²SCAN", "starting_structure": "a measured one from the Crystallography Open Database"}, "ground_state": {"method": "r²SCAN", "program": "our DFT code", "energy_above_hull_meV_per_atom": 0, "magnetic_order": "none"}, "notes_on_the_results": {"notes": ["The rest of the states lies in shells that aren't named, such as most elements' outer s, or in no orbital, as between the atoms. At the conduction-band bottom it is so large that the named shells are a poor description. Most metals' empty p shells aren't projected on, so their neighbours' counts and shares take in part of that weight."]}, "run_times": {"this_property": ["Our DFT code, r²SCAN single point with density of states (12 atoms, 180 k-points, 1,820-point k-mesh for the density of states): 32 s on 16 vCPUs (AMD EPYC)."]}}